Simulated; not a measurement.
{"formula": "SrPb2P2", "space_group": "R-3m", "property": "refractive index and optical absorption", "method": {"name": "r²SCAN+rVV10 by independent particles, moved to HSE06's gap, without excitons, local fields, phonons or spin–orbit coupling", "program": "dft", "known_error": "In our test on PbTe, whose gap spin–orbit coupling nearly closes, this method falsely made it a solar cell of 28% efficiency."}, "notes": ["Local fields would lower the index and the absorption most for light polarised perpendicular to its layers. In our tests on four layered semiconductors, that index less the one within the layers was 0.2 to 0.6 too high, so a large birefringence may be half the real one, and a small one many times too small or of the wrong sign. If p, d or f levels of Pb form a band edge, spin–orbit coupling mixes them, which can brighten a weak or forbidden transition, though not one that parity forbids, and can shrink the spread between polarisations.", "The remaining notes are on the crystal's structure and ground state.", "The ground state's two gaps alone don't show whether spin–orbit coupling has inverted the bands.", "Without spin–orbit coupling, the gap in r²SCAN+rVV10 of a compound of Pb, Bi or Po can be far wider than the real one, as it is in PbTe and Bi₂Te₃.", "With spin–orbit coupling a gap in r²SCAN+rVV10 is usually too narrow, unless the bands are inverted, so it needn't be nearer the real one than the gap without."], "caution": "Some of these results are doubtful; see the notes after them.", "structure": {"cell": {"a": 4.175, "c": 28.167}, "sites": [["Sr", "3a", 0, 0, 0], ["Pb", "6c", 0, 0, 0.2166], ["P", "6c", 0, 0, 0.4006]], "relaxed_in": "r²SCAN+rVV10", "starting_structure": "a calculated one from the Alexandria database"}, "values": {"refractive_index_at_long_wavelengths": 3.65, "electronic_permittivity": 13.3, "refractive_index_at_589_nm": 4.14, "refractive_index_at_589_nm_by_polarisation": {"across c": 4.4, "along c": 3.6}, "birefringence_at_long_wavelengths": 0.119, "birefringence_at_589_nm": 0.802, "abbe_number": null, "onset_of_direct_absorption_at_1_per_μm_eV": 0.89, "onset_above_band_gap_eV": 0.48, "onset_of_direct_absorption_at_10_per_μm_eV": 1.73, "direct_absorption_at_589_nm_per_μm": 15, "efficiency_of_an_ideal_solar_cell_0.5_μm_thick_by_direct_absorption_percent": 8.2}, "ground_state": {"method": "r²SCAN+rVV10", "program": "dft", "energy_above_hull_meV_per_atom": 0, "magnetic_order": "none"}, "notes_on_the_results": {"notes": ["Spin–orbit coupling takes much of HSE06's gap, so this spectrum, which lacks it, may be far from the real one.", "Every transition is moved up by 0.15 eV, which makes the least direct gap 0.41 eV, as in HSE06. That is also its band gap.", "The transition across r²SCAN+rVV10's least direct gap, at Γ, is weak: its Kane energy 2|p|²/m is 0.44 eV, as a mean over polarisations (0.00 across c and 1.3 along c). The first transition at that point whose mean Kane energy is 1 eV or more lies 1.30 eV higher.", "Direct absorption that is under 1 per μm, but can still matter in a thick piece, begins at the least direct gap of 0.41 eV.", "Some polarisation reaches 1 per μm at 0.79 eV, and at 0.91 eV all of them do, a spread of 0.12 eV. By axis, it is first reached at 0.91 eV across c and 0.79 eV along c.", "Up to 7 eV, the mean ε₂, smoothed by 0.1 eV, has a peak of 25 at 3.6 eV.", "Light of 589 nm lies above the direct gap, so the index there is the real part of a complex one, which we haven't tested and which can change fast with the wavelength. The mean index rises by 0.2380 from 656 to 486 nm, for an Abbe number of 13.2, which doesn't count, since the crystal absorbs at or near those wavelengths.", "Sunlight (AM1.5G) offers 66.9 mA/cm² above the band gap of 0.41 eV, of which a film 500 nm thick on a mirror, with no reflection at its front, absorbs 54.8. With only the radiative loss of a perfect absorber with that gap, a film's efficiency would be 8.2%.", "Spin–orbit coupling, which is left out, narrows the least direct gap by 0.22 eV, and may move the onsets by as much. A solar cell's efficiency could be far from this one.", "Spin–orbit coupling may invert these bands, which would make this spectrum's edge false.", "The onsets share the error of HSE06's gap. In our tests on 27 semiconductors to which it gave under 1 eV, HSE06 missed the measured gap by 0.2 eV on average."]}, "run_times": {"this_property": ["HSE06 single point with band energies, 2 runs (5 atoms, 121 k-points): 15 s (bands at 3 k-points) and 17 s (bands at 4 k-points) on 16 vCPUs (AMD EPYC).", "r²SCAN+rVV10 single point with independent-particle optics (5 atoms, 338 k-points, 169-point k-mesh for the optics, 55 bands, k·p interpolation between the k-points): 36 s on 4 vCPUs (Intel Xeon).", "r²SCAN+rVV10 single point with independent-particle optics (5 atoms, 338 k-points, 1 k-point for the optics, 13 empty bands): 22 s on 4 vCPUs (Intel Xeon).", "Together these used 12 vCPU-minutes."]}}